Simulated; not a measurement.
{"formula": "EuCo2Ga8", "space_group": "Pbam", "property": "magnetic ground state among collinear orders", "method": {"name": "r²SCAN", "program": "dft", "known_error": "On compounds whose moments are Eu's in our tests, it told rightly whether a magnet has a net moment or is an antiferromagnet in 40 of 65, gave a net moment to 25 of the 51 antiferromagnets, and gave moments to all 6 that have no magnetic order. Its competing phases and elements may have used any of our builds. Put on one zero, their energies agreed within 0.13 meV per atom in nine of ten, but about one magnetic run in fifty ended in another state."}, "notes": ["The moments are spins alone, and a site's is that within a sphere whose radius is about 0.4 of its atom's shortest bond.", "A label such as Co1 counts that element's sites, in the structure's order.", "r²SCAN puts Eu's filled 4f levels too high, which narrows the gap of a compound of divalent Eu or closes it, and its volume can be 5% too small.", "Plain r²SCAN's moments in the antiferromagnetic metals that we tested were about right where the measured ones are large, but 1 to 2 μB too high where those are about 2 μB or less. Plain r²SCAN also gives moments, small or large, to many metals that have no magnetic order."], "caution": "Some of these results are doubtful; see the notes after them.", "structure": {"cell": {"a": 12.292, "b": 14.257, "c": 3.994}, "sites": [["Eu", "4g", 0.1564, 0.1806, 0], ["Co", "4g", 0.0341, 0.5933, 0], ["Co", "4g", 0.1522, 0.9025, 0], ["Ga", "2a", 0, 0, 0], ["Ga", "2d", 0, 0.5, 0.5], ["Ga", "4g", 0.0988, 0.7451, 0], ["Ga", "4g", 0.161, 0.455, 0], ["Ga", "4h", 0.0247, 0.8668, 0.5], ["Ga", "4h", 0.0492, 0.3189, 0.5], ["Ga", "4h", 0.1636, 0.6198, 0.5], ["Ga", "4h", 0.1703, 0.0087, 0.5], ["Ga", "4h", 0.2388, 0.8251, 0.5]], "relaxed_in": "r²SCAN", "starting_structure": "a calculated one from the Materials Project"}, "values": {"magnetic_order": "antiferromagnetic", "kind_of_order_is_decided_in_this_method": true, "net_moment_μB_per_formula_unit": 0.0, "site_moments_μB": {"Eu": [6.75, -6.75], "Co1": [0.13, -0.13]}, "list_of_orders": [{"order": "the ground state's order (spins opposed in none of the Eu–Eu pairs at 3.99 Å, all at 6.43 Å and none at 6.46 Å)", "energy_meV_per_magnetic_atom": -4.5}, {"order": "spins opposed in none of the Eu–Eu pairs at 3.99 Å, none at 6.43 Å and half at 6.46 Å", "energy_meV_per_magnetic_atom": -2.7}, {"order": "spins opposed in all of the Eu–Eu pairs at 3.99 Å, all at 6.43 Å and all at 6.46 Å", "energy_meV_per_magnetic_atom": -0.7}, {"order": "parallel spins", "energy_meV_per_magnetic_atom": 0}]}, "ground_state": {"method": "r²SCAN", "program": "dft", "energy_above_hull_meV_per_atom": 0}, "notes_on_the_results": {"notes": ["By their coarse meshes of k-points, the list's energies can be several meV off.", "Spins are parallel out to 3.99 Å, and opposed in all of the Eu–Eu pairs at 6.43 Å and in none at 6.46 Å. The spins form alternating (100) layers, 2.3 to 3.8 Å apart.", "This is the lowest state found from 13 collinear starts. The list's distances and energies, per Eu, are from rougher runs with fewer k-points, on the structure relaxed from parallel spins. With the full k-points, and relaxed only where that promised a gain, this state lies 7.9 meV per Eu below parallel spins. Relaxing this order promised next to no gain, so its structure is the one to which the parallel start relaxed. The list leaves out further states, from +0.4 up."]}}